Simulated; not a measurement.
{"formula": "Ag2Ga2Te3Se", "space_group": "C2", "property": "infrared spectrum", "method": {"name": "r²SCAN+rVV10, from the harmonic vibrations at Γ and the Born charges, with the response to a field in r²SCAN", "program": "dft", "known_error": "In our tests of r²SCAN on 200 measured infrared and Raman lines of 41 crystals, half of the frequencies were within 1.6% and nine in ten within 7%, soft ones worst, but no intensity was compared with a measurement."}, "notes": ["By symmetry, the optical modes are 10A + 11B, seen in both Raman and infrared spectra.", "The lines are at their harmonic, transverse frequencies. Stability away from Γ wasn't calculated. Only some are described one by one, mostly the strongest. Intensities are areas, averaged over directions and for a mole of the formula as it's written. A relative one has the largest as 100. Brackets give the direction of the field that is absorbed. Only the main shares of the kinetic energy are given. A line with no motion named may still stretch bonds.", "The values leave out spin–orbit coupling.", "The remaining notes are on the crystal's structure and ground state.", "r²SCAN+rVV10 puts Cu's and Ag's filled d levels too high, so such a compound's gap is typically 0.6 to 1.1 eV too narrow, and can close.", "With spin–orbit coupling a gap in r²SCAN+rVV10 is usually too narrow, so it needn't be nearer the real one than the gap without."], "caution": "Some of these results are doubtful; see the notes after them.", "values": {"infrared_active_lines": 21, "strongest_line_cm-1": null}, "structure": {"cell": {"a": 13.203, "b": 6.286, "c": 6.202, "beta": 117.03}, "sites": [["Ag", "4c", 0.1178, 0, 0.857], ["Ga", "4c", 0.1218, 0.478, 0.3823], ["Te", "2a", 0, 0.712, 0], ["Te", "4c", 0.2499, 0.7346, 0.7343], ["Se", "2b", 0, 0.2667, 0.5]], "relaxed_in": "r²SCAN+rVV10", "starting_structure": "a calculated one from the Open Quantum Materials Database"}, "ground_state": {"method": "r²SCAN+rVV10", "program": "dft", "energy_above_hull_meV_per_atom": 9, "magnetic_order": "none"}, "notes_on_the_results": {"notes": ["The response to a field didn't converge with the k-points. The DFT code puts the error of ε∞ at 0.91. So the spectrum's numbers are only as calculated, and none but the number of lines counts as a value.", "Of the other modes, the infrared spectrum allows those at 27, 53, 56, 68, 70, 116, 118, 130, 133, 146 and 203 cm⁻¹.", "The Born charges, as means over directions and each element's atoms, are 1.12 for Ag, 2.64 for Ga, −1.73 for Te and −2.31 for Se.", "The highest longitudinal wave lies at 242 cm⁻¹."]}, "run_times": {"this_property": ["r²SCAN+rVV10 finite-difference Γ-point phonons with their ground state (8 atoms, 180 k-points): 18 min on 16 vCPUs (Intel Xeon).", "r²SCAN DFPT permittivity and Born charges with their ground state (8 atoms, 180 k-points, 640-point k-mesh for the field's response in a reduced basis): 6.2 min on 16 vCPUs (AMD EPYC).", "r²SCAN DFPT permittivity and Born charges with their ground state (8 atoms, 720 k-points, 3,456-point k-mesh for the field's response in a reduced basis): 37 min on 32 vCPUs (Intel Xeon).", "Together these used 26 vCPU-hours."]}}